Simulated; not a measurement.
{"material": "amorphous Si₃₉Te₆₁", "nominal_atomic_percent": {"Si": 39.0, "Te": 61.0}, "how_its_cells_were_made": "A learned potential (a NEP) cooled 6 melts of about 100 atoms (starting temperature 1200 K) at 0.7 K/ps, under 0.3 GPa, and another, PET-MAD, annealed them. VASP, in r²SCAN+rVV10 without spin, then relaxed each glass's atoms and volume at 0 K. The melts were cooled under a load, which was chosen to bring six trial glasses near their measured densities. So fast a quench leaves more disorder than a real glass has, and the composition may really crystallise or unmix.", "cells": 6, "density": {"method": "The volume that VASP's r²SCAN+rVV10 gave after the learned potential's quench.", "known_error": "It was about 4% under the measured density in 32 chalcogenide glasses and films.", "g_per_cm3": 4.3}, "thermal_conductivity": {"method": "Calculated by the harmonic theory of Allen and Feldman, in r²SCAN+rVV10 without spin, by our plane-wave PAW DFT code. That relaxed each cell's atoms again at its volume, to 0.003 eV/Å, and found its force constants by perturbation theory, at 300 eV and Γ. They were interpolated to 4×4×4 wavevectors, with the long-ranged forces of the Born charges. A mode's diffusivity sums its couplings to the others by the heat flux, and we gave that sum's delta function a Gaussian's standard deviation of 0.36 to 0.37 meV, which is four spacings of the lower half of the modes. The modes have Bose–Einstein statistics, and the structure is frozen at every temperature. Anharmonicity, the long free paths of sound waves, any electrons' heat and a film's interfaces are left out.", "known_error": "It usually reads low, and it failed its check on changes. For about 35 chalcogenide glasses and films at room temperature, it gave a median of about 0.75 of the measured value, and 0.6 to 1.15 for eight in ten. Most bulk selenides read about 0.7, as did Ge₂Sb₂Te₅, the best-measured film, while one laboratory's films and two Te-rich glasses mostly read high. It followed the changes among bulk Ge–Ga–Se glasses, but among like tellurides it did worse than assuming none. Other temperatures are unchecked, and many such glasses soften or crystallise below 600 K.", "numerical_tests": "In tests on about ten chalcogenide cells, another k-point moved the value at 300 K by up to 4%, and the recommended 500 eV by about 1% at most. Leaving out the Born charges' forces lowered it by 2 to 6%. VASP's force constants, with our own sum, gave 7% more in one cell. Twice the atoms moved GeSe₂'s by −1 ± 3%.", "cautions": ["Some of these results are doubtful; see the notes after them."], "at_300_k_w_per_m_k": 0.132, "its_standard_error_over_the_cells": 0.001, "by_cell_at_300_k_w_per_m_k": {"1": 0.132, "2": 0.127, "3": 0.132, "4": 0.133, "5": 0.134, "6": 0.134}, "thermal_diffusivity_at_300_k_mm2_per_s": 0.12, "by_temperature_w_per_m_k": {"100 K": 0.115, "150 K": 0.123, "200 K": 0.128, "250 K": 0.13, "300 K": 0.132, "400 K": 0.134, "500 K": 0.135, "600 K": 0.135}, "notes_on_the_results": {"cautions": ["In cell 2, some interpolated modes away from Γ are imaginary, and are left out."]}}, "minimum_thermal_conductivity": {"method": "Cahill and Pohl's formula, for comparison, with the speeds of sound from Voigt's averages of VASP's r²SCAN+rVV10 elastic constants. For those a learned potential proposed how the ions follow a strain.", "known_error": "It reads high. For about 35 chalcogenides, the value at 300 K was a median 1.3 times the measured one, and 1.1 to 2.1 for eight in ten. Such cells' Young's moduli average about 14% under the measured ones, so the speeds are probably a little low.", "longitudinal_and_transverse_speeds_km_per_s": [2.51, 1.41], "at_300_k_w_per_m_k": 0.28, "at_high_temperature_w_per_m_k": 0.28}, "thermodynamics": {"method": "Our harmonic sums over the same r²SCAN+rVV10 modes of our DFT code, at constant volume.", "known_error": "They weren't checked against measurements. They leave out anharmonicity, expansion, the glass transition and the configurational entropy.", "heat_capacity_j_per_g_k": {"100 K": 0.176, "150 K": 0.212, "200 K": 0.234, "250 K": 0.248, "300 K": 0.256, "400 K": 0.266, "500 K": 0.271, "600 K": 0.274}, "vibrational_entropy_at_300_k_j_per_k_and_mole_of_atoms": 39.1, "zero_point_energy_mev_per_atom": 33.4}, "vibrations": {"method": "Our sums over the same harmonic r²SCAN+rVV10 modes and Allen–Feldman diffusivities of our DFT code, with the cells pooled. A participation ratio is 1 where all atoms share a mode's energy equally.", "known_error": "They weren't checked against measurements. In four cells of various glasses, VASP's wavenumbers agreed within about 5 cm⁻¹ (root mean square). So small a cell describes the lowest band poorly, and overstates a localised mode's participation ratio.", "columns": ["per cent of the modes", "their mean diffusivity in mm²/s", "per cent of the conductivity at 300 K", "their mean participation ratio at Γ", "per cent of the infrared intensity at Γ, by the Born charges of every cell"], "by_wavenumber_per_cm": {"0 to 50": [17.4, 0.288, 45.8, 0.32, 1.5], "50 to 100": [28.1, 0.148, 37.8, 0.35, 5.1], "100 to 150": [13.7, 0.047, 5.7, 0.22, 2.9], "150 to 200": [3.7, 0.009, 0.3, 0.08, 3.1], "200 to 250": [3.2, 0.012, 0.3, 0.09, 7.0], "250 to 300": [4.7, 0.017, 0.6, 0.08, 15.7], "300 to 350": [10.8, 0.064, 5.1, 0.13, 43.5], "350 to 400": [10.8, 0.054, 4.2, 0.12, 15.9], "400 to 450": [3.5, 0.007, 0.2, 0.05, 3.1], "450 to 500": [3.5, 0.004, 0.1, 0.04, 2.1], "500 to 550": [0.6, 0.001, 0.0, 0.03, 0.2]}}, "dielectric_response": {"method": "Perturbation theory in r²SCAN+rVV10 by our DFT code, on one shifted k-point, with the ions' part from the harmonic modes at Γ. One soft mode can dominate that part in a cell, so these are medians over every cell.", "known_error": "These weren't checked against measurements, and defect levels in a quenched cell's gap can inflate them. In 99 chalcogenide cells the electronic constant was a median 6% above that of a method in VASP, and the static one 9%. In cells 2, 3, 5 and 6, the program warned that the k-points may be too few for this response.", "electronic_dielectric_constant": 8.99, "static_dielectric_constant": 12.1, "mean_born_charges_e": {"Si": 1.46, "Te": -0.93}}, "run_times": ["r²SCAN+rVV10 relaxation, perturbation theory with a field and Allen–Feldman sums in our DFT code, 6 runs (100 atoms): 863 to 1,064 s each on 16 vCPUs (AMD EPYC)."]}